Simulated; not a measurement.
{"formula": "Mn2Sb2O7", "space_group": "P3_121", "property": "relaxed structure and formation energy", "method": {"name": "r²SCAN+U (U = 1.7 eV on Mn)", "program": "dft", "known_error": "On oxides and halides with a U in our tests, it missed measured formation enthalpies by 0.03 eV per atom and volumes by 1% on average. Its competing phases and elements may have used any of our builds. Put on one zero, their energies agreed within 0.13 meV per atom in nine of ten, but about one magnetic run in fifty ended in another state."}, "notes": ["A learned potential took the relaxation's first steps, and DFT finished it. No distortion of lower symmetry was looked for, except any that an order of spins or orbitals brings, so the crystal may be unstable against one.", "The values with spin–orbit coupling rest on a further run, with no atom moved and the spins started along c. All the others leave it out.", "The hull is built from a list of measured and predicted phases of these elements, in the same method. Most of those were relaxed by a learned potential and then loosely by DFT, which in a few left the potential's cell as it was.", "The energies of the metals with a U, and of O₂, F₂ and Cl₂, each have a shift that is fitted to measured formation enthalpies.", "A label such as Mn1 counts that element's sites, in the structure's order.", "The formation energy is relative to Mn's fitted energy, rhombohedral Sb and O₂'s fitted energy.", "In our tests on oxides of divalent Mn or Ni, the gap in r²SCAN with a U was mostly too narrow, by up to 1.8 eV.", "r²SCAN+U can choose the wrong magnetic order, or give one to a crystal that really has none."], "caution": "Some of these results are doubtful; see the notes after them.", "structure": {"cell": {"a": 7.237, "c": 17.362}, "sites": [["Mn", "3a", 0.132, 0, "1/3"], ["Mn", "3b", 0.1816, 0, "5/6"], ["Mn", "6c", 0.1244, 0.4873, 0.3302], ["Sb", "3a", 0.6874, 0, "1/3"], ["Sb", "3b", 0.6664, 0, "5/6"], ["Sb", "6c", 0.1635, 0.5002, 0.8293], ["O", "6c", 0.031, 0.2286, 0.5298], ["O", "6c", 0.0373, 0.1848, 0.0545], ["O", "6c", 0.0558, 0.6126, 0.4645], ["O", "6c", 0.0589, 0.6896, 0.0535], ["O", "6c", 0.1529, 0.5605, 0.72], ["O", "6c", 0.1751, 0.435, 0.9374], ["O", "6c", 0.1974, 0.5544, 0.1905]], "relaxed_in": "r²SCAN+U (U = 1.7 eV on Mn)", "before_relaxation": {"source": "a measured one from the Crystallography Open Database", "space_group": "P3_121", "cell": {"a": 7.191, "c": 17.402}, "sites": [["Mn", "3a", 0.144, 0, "1/3"], ["Mn", "3b", 0.196, 0, "5/6"], ["Mn", "6c", 0.138, 0.488, 0.3275], ["Sb", "3a", 0.675, 0, "1/3"], ["Sb", "3b", 0.664, 0, "5/6"], ["Sb", "6c", 0.174, 0.516, 0.8309], ["O", "6c", 0.025, 0.228, 0.5221], ["O", "6c", 0.036, 0.177, 0.0547], ["O", "6c", 0.045, 0.608, 0.4692], ["O", "6c", 0.049, 0.684, 0.0527], ["O", "6c", 0.16, 0.56, 0.7232], ["O", "6c", 0.177, 0.445, 0.9409], ["O", "6c", 0.195, 0.555, 0.1869]]}}, "values": {"formation_energy_eV_per_atom": -1.814, "energy_above_hull_meV_per_atom": 21, "band_gap_eV": 0.97, "gap_is_direct": false, "least_direct_gap_eV": 1.34, "density_g_per_cm3": 5.89, "volume_Å3_per_atom": 11.93, "magnetic_order": "ferrimagnetic", "kind_of_order_is_decided_in_this_method": false, "net_moment_μB_per_formula_unit": 0.0, "formation_energy_with_spin_orbit_eV_per_atom": -1.806, "band_gap_with_spin_orbit_eV": 0.98, "dimensions_of_bonding": 3, "is_polar": false, "nearest_neighbours_Å": {"Sb–O": 1.94, "Mn–O": 1.96}, "neighbours": {"Mn1": "8 O (6 at 2.20 to 2.49 and 2 at 2.88 Å) [distorted MnO₈ cube; 2 more O at 3.44 Å]", "Mn2": "8 O (2 at 1.96 and 6 at 2.37 to 2.85 Å, the nearest two 173° apart) [distorted MnO₈ hexagonal bipyramid]", "Mn3": "7 O at 2.16 to 2.64 Å [1 more O at 2.96 Å]", "Sb1 and Sb3": "6 O at 1.94 to 1.99 Å [SbO₆ octahedron, angles 81 to 100°]", "Sb2": "6 O (2 at 1.99, 2 at 2.00 and 2 at 2.01 Å) [SbO₆ octahedron, angles 81 to 99°]", "O1, O3 and O5": "2 Sb at 1.94 to 1.99 Å (130 to 137° apart) and 2 Mn at 2.46 to 2.88 Å", "O2": "3 Mn (1 at 1.96, 1 at 2.20 and 1 at 2.31 Å) and 1 Sb at 1.97 Å", "O4": "1 Sb at 2.00 Å and 3 Mn (1 at 2.16, 1 at 2.23 and 1 at 2.49 Å)", "O6": "2 Sb at 1.95 and 1.96 Å (138° apart) and 1 Mn at 2.27 Å", "O7": "2 Sb at 1.98 and 2.01 Å (131° apart) and 2 Mn at 2.37 and 2.48 Å"}, "shortest_distances_of_other_pairs_Å": {"Mn–Sb": 3.22, "Mn–Mn": 3.43, "Sb–Sb": 3.58}, "lowest_mixture_of_other_formulas": [{"formula": "MnSb2O6", "space_group": "P321", "share_of_atoms": 0.682, "formation_energy_eV_per_atom": -1.791, "structure_is_from": "the Materials Project"}, {"formula": "Mn3O4", "space_group": "I4_1/amd", "share_of_atoms": 0.212, "formation_energy_eV_per_atom": -2.061}, {"formula": "MnSb2O4", "space_group": "P4_2/mbc", "share_of_atoms": 0.106, "formation_energy_eV_per_atom": -1.671, "structure_is_from": "the Materials Project"}], "energy_above_that_mixture_meV_per_atom": 21}, "measured": ["Measured at an unlisted temperature: a = 7.191 Å and c = 17.402 Å (Scott, Zeitschrift für Kristallographie 190, 41, 1990; COD 8104321). The relaxed volume is 1.1% larger. In the measured cell, the relaxed fractional coordinates put every atom within 0.14 Å of its measured place.", "Measured: volume 11.81 Å³/atom (diffraction).", "Measured: volume 11.80 Å³/atom (diffraction)."], "notes_on_the_results": {"notes": ["Through its 8 O, Mn1 shares edges with 6 Mn and 6 Sb. Through its 8 O, Mn2 shares edges with 4 Mn and 6 Sb, and corners with 2 Mn and 2 Sb. Through its 7 O, Mn3 shares edges with 3 Mn and 4 Sb, and corners with 3 Mn and 3 Sb. Through its 6 O, Sb1 shares edges with 4 Mn, and corners with 4 Mn and 4 Sb (Sb–O–Sb 130 to 138°). Through its 6 O, Sb2 shares edges with 6 Mn, and corners with 2 Mn and 4 Sb (Sb–O–Sb 131°). Through its 6 O, Sb3 shares edges with 5 Mn, and corners with 1 Mn and 6 Sb (Sb–O–Sb 130 to 138°).", "Another structure of this formula, one from the Materials Project in space group Fd-3m, lies 12 meV per atom above the crystal.", "The relaxed crystal is itself among the listed phases, one from the Materials Project, and the Materials Project or the COD lists a sample in its space group.", "The magnetic order is undecided, since the lowest states are too close to rank with confidence.", "The gap depends on the order: in r²SCAN+U and on the same k-points, another state, with a net moment of 5.0 μB per formula unit, has a gap that is 0.08 eV narrower.", "Occupations of the d shells' natural orbitals, out of 1 for each spin, with U = 1.7 eV on Mn: Mn1, majority 1.00 × 4, 0.99 and minority 0.07, 0.06, 0.04, 0.02, 0.01; Mn2, majority 1.00 × 4, 0.96 and minority 0.12, 0.05, 0.04, 0.03, 0.02; Mn3, majority 1.00 × 4, 0.99 and minority 0.08, 0.05, 0.03 × 2, 0.02.", "The band gap runs from the top of the valence bands at H in the spin of the negative moments to the bottom of the conduction bands at Γ in the other. The least direct gap within one spin lies at Γ."]}, "run_times": {"relaxation_and_ground_state": ["The learned potential PET-OMat, first guess at the structure, which DFT may not use (66 atoms): 19 s on 4 vCPUs (AMD EPYC).", "r²SCAN+U single point, 62 runs (spin-polarised): from 29 s (66 atoms, 36 k-points, light settings) to 3.5 min (132 atoms, 36 k-points) on 16 vCPUs, summing to 74 min.", "r²SCAN+U relaxation (66 atoms, 36 k-points, spin-polarised, 6 steps): 77 s on 16 vCPUs (AMD EPYC).", "r²SCAN+U single point with band energies, 3 runs (66 atoms, spin-polarised): from 55 s (36 k-points, bands at 11 k-points) to 3.4 min (72 k-points, bands at 40 k-points) on 16 vCPUs (AMD EPYC), summing to 6.9 min.", "r²SCAN+U+SOC single point with band energies (66 atoms, 36 k-points, bands at 11 k-points): 4.5 min on 16 vCPUs (AMD EPYC).", "Together these used 23 vCPU-hours."]}}